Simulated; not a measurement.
{"formula": "BaAuF6", "space_group": "C2/m", "property": "magnetic ordering temperature, exchange couplings and magnons", "method": {"name": "r²SCAN fit to collinear orders' energies, with a classical Monte Carlo", "program": "The DFT code and UppASD 6.0.2", "known_error": "On insulators in our tests, it came within a quarter of the measured ordering temperature for 8 of 17, and was mostly too high."}, "notes": ["These values belong to the calculated collinear order, which may well not be the real one, and another order would have others.", "The couplings are from the energies of collinear orders, with the relaxed crystal held. 28 runs were made, in cells of up to 32 atoms. The k-meshes have 18 to 40 points.", "The Curie–Weiss temperature is much rougher than an ordering temperature, and can have the wrong sign where couplings compete.", "A coupling's neighbours are the number of such pairs that an atom of its first site has, on average.", "With the same couplings, quantum spins S would have mean-field and Curie–Weiss temperatures (S + 1)/S times as large as these classical ones.", "The values leave out spin–orbit coupling.", "The remaining notes are on the crystal's structure and ground state.", "r²SCAN can choose the wrong magnetic order, or give one to a crystal that really has none."], "caution": "Some of these results are doubtful; see the notes after them.", "structure": {"cell": {"a": 8.297, "b": 5.627, "c": 6.051, "beta": 103.25}, "sites": [["Ba", "2a", 0, 0, 0], ["Au", "2d", 0, 0.5, 0.5], ["F", "4i", 0.3349, 0, 0.1541], ["F", "8j", 0.1068, 0.2563, 0.3619]], "relaxed_in": "r²SCAN", "starting_structure": "a calculated one from the Alexandria database"}, "values": {"neel_temperature_K": null, "mean_field_temperature_K": 2.7, "curie_weiss_temperature_K": -0.94, "model_keeps_the_order": true, "magnon_bandwidth_meV": 2.0, "mean_spins_with_what_they_induce_μB": {"Au": 1.0}, "chief_couplings": [{"pair": "Au–Au", "distance_Å": 5.01, "neighbours": 4, "spins": "parallel", "J_meV": 0.06}, {"pair": "Au–Au", "distance_Å": 5.63, "neighbours": 2, "spins": "parallel", "J_meV": -0.02}, {"pair": "Au–Au", "distance_Å": 6.05, "neighbours": 2, "spins": "opposed", "J_meV": 0.01}, {"pair": "Au–Au", "distance_Å": 7.09, "neighbours": 4, "spins": "opposed", "J_meV": 0.02}, {"pair": "Au–Au", "distance_Å": 8.26, "neighbours": 4, "spins": "opposed", "J_meV": -0.01}, {"pair": "Au–Au", "distance_Å": 9.08, "neighbours": 2, "spins": "opposed", "J_meV": -0.28}]}, "ground_state": {"method": "r²SCAN", "program": "dft", "energy_above_hull_meV_per_atom": 113, "magnetic_order": "antiferromagnetic", "kind_of_order_is_decided_in_this_method": false}, "notes_on_the_results": {"notes": ["They are fitted to E = −Σ J e·e over pairs of unit vectors, so a positive J favours parallel spins. There are 9 couplings, out to 9.4 Å, which take in those of longer bonds. Of the couplings, 3 are too small to tell from none, and taken as none. The fit misses the energies by 0.00 meV per spin, where those energies span 0.81 meV per spin.", "All of one atom's couplings add up to: Au +0.69 meV. In such a sum each counts as positive where it favours this order. In the model, parallel spins lie 0.47 meV per spin above this order, with the structure held.", "In the model this order is stable against every small turn, so no spiral, canting or other order lies lower.", "In a classical Monte Carlo (UppASD) it orders at 1.3 K, against 2.7 K in mean field. In one direction the order has next to no stiffness, so the Monte Carlo's figure depends much on the shape of the sample that was simulated, and isn't given as a value.", "The magnons are from linear spin-wave theory without anisotropy, and long waves travel at 1.4 km/s in the fastest direction and 0.16 in the slowest. But the long waves depend too much on distant couplings for that to be given as a value.", "The remaining notes are on the crystal's structure and ground state.", "The crystal's relaxation moved far from the starting structure.", "Another structure of this formula, one from OQMD in space group P-1, lies 90 meV per atom below the crystal.", "The magnetic order is undecided, since the lowest states are too close to rank with confidence.", "The gap depends on the order: in r²SCAN and on the same k-points, another state, with a net moment of 1.0 μB per formula unit, has a gap that is 0.16 eV narrower.", "Without a U, the gap in r²SCAN of a compound with moments on an open d shell can be several times too narrow."]}, "run_times": {"this_property": ["r²SCAN single point, 6 runs (16 atoms, 36 k-points, spin-polarised): 17 to 31 s each on 4 vCPUs (Intel Xeon), summing to 2.4 min.", "r²SCAN single point, 22 runs (spin-polarised): from 6 s (16 atoms, 40 k-points) to 21 s (32 atoms, 24 k-points) on 16 vCPUs, summing to 4.7 min.", "UppASD, classical Heisenberg Monte Carlo temperature scan with the model's ground state and spin waves (2 spins and 18 couplings per cell, supercells of some thousands of spins): 17 s on 16 vCPUs (Intel Xeon).", "Together these used 89 vCPU-minutes."]}}